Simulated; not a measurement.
{"formula": "YbS", "space_group": "Fm-3m", "property": "the optical frequencies, with the atoms that move in each", "method": {"name": "lattice dynamics at Γ, starting from the crystal as relaxed in BLYP", "program": "our DFT code", "run_in": "BLYP", "as_run": ["Our DFT code calculated the vibrations at Γ by perturbation theory in BLYP, for the relaxed crystal."], "in_general": "The harmonic frequencies at the zone centre of the primitive cell are calculated in the ground state's own method and magnetic order, for a metal or an insulator. They leave out the longitudinal shift, anharmonicity and the rest of the zone, so they can't show that a crystal is stable. Against 15 or more crystals' measurements, r²SCAN's and HSE06's highest frequency was typically 2 or 3% off, more if soft. Our DFT code gives the force constants, or VASP the forces on displaced atoms, from which our own scripts take them. The scripts impose the crystal's symmetry and the acoustic sum rule, and find the modes."}, "notes": ["Our DFT code calculated the vibrations at Γ by perturbation theory in BLYP, for the relaxed crystal."], "structure": {"cell": {"a": 5.713}, "sites": [["Yb", "4a", 0, 0, 0], ["S", "4b", 0.5, 0.5, 0.5]], "relaxed_in": "BLYP", "starting_structure": "a measured one from the Crystallography Open Database"}, "values": {"lowest_optical_vibration_at_Γ_in_cm⁻¹": 184, "highest_vibration_at_Γ_without_the_longitudinal_shift_in_cm⁻¹": 184}, "notes_on_the_results": {"notes": ["Optical vibrations at Γ in cm⁻¹: 184 (×3). Its kinetic energy is 84% S and 16% Yb.", "Each element's frequency in cm⁻¹, if one of its atoms moved in every primitive cell, all in step, with the other atoms held, as a root mean square over sites and directions: Yb 73 and S 169. The root mean square of all the frequencies at Γ, with the three acoustic ones as zero, is 130 cm⁻¹."]}, "run_times": {"this_calculation": ["Our DFT code, BLYP DFPT Γ-point phonons with their ground state (2 atoms, 16×16×16 k-mesh): 18 s on 4 vCPUs (Intel Xeon)."]}}